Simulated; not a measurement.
{"formula": "C11H15BO3", "space_group": "P-1", "property": "band gap", "method": {"name": "HSE06, without phonons or spin–orbit coupling, but for the values that name the coupling", "program": "dft", "known_error": "In our tests on crystals of molecules or rare-gas atoms, HSE06's gap was 2 to 4.6 eV narrower than our G₀W₀'s and 3.8 narrower than one measured band gap, though 0.3 above one edge of absorption."}, "notes": ["Coordinates of k are in the reciprocal axes of the conventional cell."], "structure": {"cell": {"a": 7.617, "b": 8.328, "c": 8.529, "alpha": 78.83, "beta": 69.42, "gamma": 79.79}, "sites": [["C", "2i", 0.0403, 0.3003, 0.1754], ["C", "2i", 0.078, 0.4515, 0.2249], ["C", "2i", 0.0785, 0.7409, 0.3356], ["C", "2i", 0.0912, 0.4467, 0.717], ["C", "2i", 0.095, 0.2991, 0.6597], ["C", "2i", 0.1719, 0.7055, 0.7362], ["C", "2i", 0.2479, 0.4935, 0.2215], ["C", "2i", 0.2474, 0.6399, 0.2778], ["C", "2i", 0.2533, 0.5241, 0.7225], ["C", "2i", 0.2567, 0.7985, 0.8227], ["C", "2i", 0.3074, 0.0981, 0.0959], ["H", "2i", 0.0737, 0.3119, 0.0376], ["H", "2i", 0.0809, 0.8553, 0.3776], ["H", "2i", 0.1873, 0.7693, 0.6079], ["H", "2i", 0.1775, 0.9208, 0.8378], ["H", "2i", 0.2091, 0.1154, 0.4064], ["H", "2i", 0.2711, 0.0765, -0.0108], ["H", "2i", 0.2504, 0.7337, 0.9487], ["H", "2i", 0.2939, 0.467, 0.8342], ["H", "2i", 0.3777, 0.6749, 0.2783], ["H", "2i", 0.3792, 0.4135, 0.1781], ["H", "2i", 0.3729, -0.0163, 0.1492], ["H", "2i", 0.38, 0.5095, 0.6125], ["H", "2i", 0.4077, 0.1898, 0.0505], ["H", "2i", 0.4034, 0.8158, 0.7491], ["H", "2i", 0.4694, 0.9128, 0.4032], ["B", "2i", 0.28, 0.1813, 0.5894], ["O", "2i", 0.142, 0.1496, 0.227], ["O", "2i", 0.2958, 0.0817, 0.4725], ["O", "2i", 0.4286, 0.1716, 0.6455]], "relaxed_in": "r²SCAN+rVV10", "starting_structure": "a measured one from the Crystallography Open Database"}, "values": {"band_gap_eV": 4.41, "gap_type": "indirect", "valence_top_at": "zone-boundary point k = (0.5, 0.5, 0)", "conduction_bottom_at": "zone-boundary point k = (0, 0.5, 0)", "least_direct_gap_eV": 4.5, "least_direct_gap_at": "zone-boundary point k = (0, 0.5, 0)", "band_gap_with_spin_orbit_eV": 4.41}, "ground_state": {"method": "r²SCAN+rVV10", "program": "dft", "energy_above_hull_meV_per_atom": 150, "band_gap_eV": 3.65, "magnetic_order": "none"}, "notes_on_the_results": {"notes": ["Spin–orbit coupling doesn't change the gap in r²SCAN on this structure, and so is taken not to change HSE06's.", "The remaining notes are on the crystal's structure and ground state.", "Its volume ends 9% smaller than in the measured structure from which it began. The calculation leaves out thermal and zero-point expansion."]}, "run_times": {"this_property": ["HSE06 single point with band energies (60 atoms, 12 k-points, bands at 6 k-points): 15 s on 16 vCPUs (AMD EPYC).", "r²SCAN single point, 2 runs (60 atoms): 6 s (3×3×3 k-mesh) and 12 s (80 k-points) on 16 vCPUs (AMD EPYC).", "r²SCAN single point with band energies, 2 runs (60 atoms, 3×3×3 k-mesh): 13 s (bands at 37 k-points) and 19 s (bands at 107 k-points) on 16 vCPUs (AMD EPYC).", "r²SCAN+SOC single point with band energies (60 atoms, 3×3×3 k-mesh, with a search for the band edges over many further k-points): 19 s on 16 vCPUs (AMD EPYC).", "Together these used 22 vCPU-minutes.", "Of these, the runs added for a study of the band edges with spin–orbit coupling (methods run: r²SCAN, r²SCAN+SOC) used 18 vCPU-minutes.", "A calculation may also rest on runs that weren't added for it."]}}